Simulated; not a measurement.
{"material": "amorphous SiO₂/largely crystalline HfO₂ with an oxide layer of 50% Po and 50% Y, at 3.6×10¹⁴ cations/cm²", "family": "thinner and thicker dipole layers between amorphous silica and largely crystalline hafnia", "design": {"dopant": "Y", "codopant": "Po", "share": 50, "cations": 4}, "added_cations_1e14_per_cm2": {"Po": 1.81, "Y": 1.81}, "method": "Learned potentials made this structure. NEP89 quenched the two films, and PET-MAD relaxed them, and then, with every mass set to 25 u, melted the middle of the stack at 5000 K, held it at 3200 K for 4.5 ps, cooled it to 1400 K in 9 ps and then to 100 K, and relaxed it. r²SCAN at 500 eV (PAW, Γ point, dipole correction) then relaxed it for up to 12 steps, towards 0.12 eV/Å. Atoms tagged 0 stayed where the potentials put them, and those tagged 2 moved as one body. The undoped stacks' and crystalline oxides' values were calculated beforehand in the DFT code, with the same PAW files. A threshold shift is the vacuum step of a blank, which is the same stack with a layer of HfO₂, less this stack's. The blank's layer has as many cations as this one. What HSE06 adds to the blank is taken from a blank with eight. No cell was tested for whether bonds still join the silica to the hafnia.", "check_against_measurements": "At this dose the method failed its check. With La, Al and Y, mean shifts from the blank were 0.165 V off, where predicting no shift gives 0.166, though the three came out in the measured order. From the stack with no layer, which wasn't the check's zero, they were 0.05 V off. The measured values were interpolated or scaled from other doses, and the other elements and quantities are unchecked at this one. No measured shift was compared for Po. Measured with Y alone, in other stacks: −0.14 V for 0.1 nm of its oxide, and −0.22 V for 0.7 nm (Zheng et al., IEEE Transactions on Electron Devices, 2022).", "limits": "There is no silicon channel, gate metal or fixed charge, and the layer was put at the interface by hand. The potentials have no explicit long-range electrostatics. PET-MAD's energies favour large dipoles more than r²SCAN's do, so it probably exaggerates differences between layers. The slab's free faces can set its gap. The melt's height is fixed by an assumed volume for each oxide, which the added thickness mostly repeats.", "note": "This is one small glass. Its step scatters from glass to glass by 0.6 to 1.2 V, depending on the layer, so only the mean of many is a prediction. A state's shares are as the DFT code divides it among the atoms, and another division would give other shares.", "zero_of_the_shifts": "The blank only adds HfO₂ to HfO₂, which should shift nothing, yet its vacuum step lies 0.21 ± 0.05 V from that of the stack with no layer, for an unknown cause. So the zero of these shifts is unsure by about that much, and those from the blank were mostly more negative than the measured ones.", "threshold_shift_of_all_cells_V": {"mean": -0.517, "standard_error": 0.073, "cells": 127, "mean_from_the_stack_with_no_layer": -0.297}, "r2SCAN": {"vacuum_step_hafnia_less_silica_eV": -1.925, "slab_gap_eV": 3.807, "highest_filled_state_shares": {"Si": 0.04, "O": 0.94, "Hf": 0.01, "Po": 0.0, "Y": 0.01}, "lowest_empty_state_shares": {"Si": 0.02, "O": 0.46, "Hf": 0.06, "Po": 0.45, "Y": 0.0}, "threshold_shift_V": -0.291, "largest_force_left_eV_per_angstrom": 0.041, "dopants": {"Po": {"effective_coordination_number": 3.83, "oxygen_bond_angstrom": 2.093, "share_of_its_oxygens_on_Si": 0.75, "share_of_its_oxygens_on_Hf": 0.38}, "Y": {"effective_coordination_number": 5.06, "oxygen_bond_angstrom": 2.295, "share_of_its_oxygens_on_Si": 0.56, "share_of_its_oxygens_on_Hf": 0.44}}, "Si_O_Si_bridges": 41, "oxygens_on_one_Si": 15, "O_O_bonds": 0}, "structure_from_the_learned_potentials": {"cell_angstrom": [10.5, 10.5, 28.0], "elements": "Si O Si Si Si O O Si O O Si O O O O O Si O Si O O O O Si O Si Si O O O O Si O O O Si Si Si O O O Si Si Si Si O Si O O O O O O Si O O Si O O O O O O O O O Si O O Si O O Hf Hf O O O O Hf O Hf O O O O O O O Hf O O O O Hf Hf O O O Hf Hf O O Hf Hf O O O Hf O O O O O O O Hf Hf O Hf O O O O O O O O Hf O Hf O Hf Hf O O Hf O Hf O Hf O Hf Hf O Po Po O O O O O Y O O Y", "tags": "00010100000110000111010101100011010000111011011010101100001101001110101121222121112211121121222212212221221122112221221111221112121121122122111111111111111", "positions_angstrom": [[4.517, 4.554, 6.123], [3.075, 4.313, 6.816], [4.161, 9.939, 6.14], [5.928, 9.096, 11.848], [8.043, 7.101, 6.206], [4.261, 0.85, 10.161], [4.951, 3.144, 5.467], [3.866, 0.668, 8.621], [1.1, 3.578, 8.483], [8.564, 9.489, 8.572], [5.426, 1.963, 6.484], [7.929, 1.16, 10.276], [7.904, 3.885, 14.688], [9.339, 2.092, 8.211], [1.422, 2.11, 6.376], [8.844, 5.83, 5.609], [1.598, 0.598, 6.956], [5.137, 10.453, 12.364], [4.138, 1.092, 11.766], [6.624, 9.38, 10.372], [9.036, 8.365, 6.268], [2.567, 1.156, 12.132], [6.899, 2.22, 7.049], [9.018, 3.69, 13.499], [2.257, 0.732, 8.435], [5.846, 4.735, 10.594], [8.063, 10.042, 10.026], [7.51, 6.721, 7.703], [4.508, 1.939, 7.838], [8.569, 0.456, 6.314], [6.966, 8.278, 15.747], [8.853, 9.043, 12.65], [5.689, 4.797, 7.23], [4.255, 4.315, 10.839], [2.621, 10.382, 5.921], [6.006, 6.187, 8.002], [9.541, 4.578, 6.325], [8.461, 1.982, 6.83], [6.085, 4.837, 12.228], [5.9, 5.988, 9.591], [9.171, 9.548, 11.118], [9.264, 9.726, 7.104], [4.626, 4.028, 12.45], [5.346, 8.113, 15.624], [1.624, 3.633, 6.93], [9.557, 3.354, 10.372], [8.087, 2.693, 10.774], [5.227, 0.574, 5.669], [6.901, 3.582, 10.107], [0.638, 4.596, 6.066], [1.325, 6.489, 11.808], [5.017, 7.252, 7.281], [3.734, 1.197, 14.789], [3.001, 10.199, 14.596], [9.304, 4.631, 7.958], [4.519, 5.859, 5.132], [5.155, 7.275, 5.655], [0.322, 10.137, 7.149], [0.98, 6.738, 14.248], [3.794, 4.635, 13.668], [6.736, 7.377, 5.271], [1.35, 10.232, 18.181], [4.384, 8.617, 5.234], [4.37, 9.854, 7.78], [7.242, 9.012, 12.859], [9.48, 7.581, 12.831], [0.127, 6.416, 12.838], [8.979, 3.137, 5.808], [4.483, 6.966, 14.893], [10.008, 3.449, 8.843], [2.759, 9.162, 13.423], [9.705, 5.048, 12.938], [3.732, 2.751, 21.348], [2.137, 6.141, 18.742], [8.976, 1.34, 20.862], [3.735, 1.378, 22.822], [1.985, 3.868, 21.046], [8.967, 10.279, 17.942], [0.234, 2.754, 21.343], [7.177, 2.293, 19.189], [5.39, 1.735, 18.473], [8.92, 3.696, 17.78], [5.481, 1.34, 20.862], [3.73, 6.638, 22.793], [0.124, 7.31, 19.245], [1.89, 7.5, 17.312], [1.362, 0.557, 14.564], [1.988, 9.125, 21.034], [5.653, 6.453, 18.596], [3.952, 5.371, 18.277], [7.233, 4.199, 22.866], [0.292, 2.326, 19.2], [3.73, 4.196, 22.868], [0.236, 8.008, 21.314], [5.481, 5.346, 22.432], [8.981, 3.866, 21.051], [9.971, 4.931, 15.789], [3.739, 9.434, 22.852], [8.986, 0.084, 22.44], [0.43, 6.712, 16.082], [5.481, 3.866, 21.056], [0.235, 4.199, 22.861], [7.236, 8.005, 21.318], [2.195, 1.499, 18.757], [0.232, 6.638, 22.786], [5.478, 6.593, 20.84], [3.778, 2.708, 19.255], [9.261, 5.759, 19.048], [5.49, 9.123, 21.037], [1.985, 6.598, 20.836], [2.43, 9.642, 16.03], [4.889, 8.074, 17.212], [7.23, 1.38, 22.823], [0.237, 9.436, 22.852], [0.235, 1.38, 22.813], [8.992, 1.66, 18.561], [3.737, 8.006, 21.316], [7.23, 6.639, 22.794], [7.915, 4.811, 16.44], [4.812, 9.58, 15.042], [0.544, 4.815, 18.705], [10.018, 1.695, 16.688], [8.977, 6.595, 20.836], [7.24, 9.435, 22.857], [10.273, 2.685, 13.936], [2.075, 2.412, 17.042], [10.004, 8.629, 16.183], [1.984, 5.346, 22.424], [7.263, 5.321, 18.937], [7.23, 2.752, 21.349], [5.249, 2.751, 16.608], [8.14, 8.58, 17.313], [8.983, 5.346, 22.427], [3.607, 7.731, 19.292], [7.175, 7.989, 18.985], [5.488, 0.084, 22.441], [1.989, 1.342, 20.86], [0.472, 3.599, 16.996], [8.985, 9.123, 21.035], [1.988, 0.084, 22.438], [8.881, 6.59, 17.182], [0.411, 10.397, 16.396], [3.17, 9.047, 17.837], [3.918, 0.272, 18.535], [0.498, 1.075, 12.817], [5.724, 1.105, 15.237], [8.191, 2.802, 12.382], [6.09, 5.623, 16.657], [1.887, 5.147, 16.565], [4.951, 7.855, 11.887], [4.851, 2.414, 12.448], [4.066, 4.845, 15.955], [9.565, 10.158, 13.624], [6.266, 0.418, 17.11], [3.203, 7.124, 12.912]]}, "structure_after_r2SCAN": {"cell_angstrom": [10.5, 10.5, 28.0], "elements": "Si O Si Si Si O O Si O O Si O O O O O Si O Si O O O O Si O Si Si O O O O Si O O O Si Si Si O O O Si Si Si Si O Si O O O O O O Si O O Si O O O O O O O O O Si O O Si O O Hf Hf O O O O Hf O Hf O O O O O O O Hf O O O O Hf Hf O O O Hf Hf O O Hf Hf O O O Hf O O O O O O O Hf Hf O Hf O O O O O O O O Hf O Hf O Hf Hf O O Hf O Hf O Hf O Hf Hf O Po Po O O O O O Y O O Y", "tags": "00010100000110000111010101100011010000111011011010101100001101001110101121222121112211121121222212212221221122112221221111221112121121122122111111111111111", "positions_angstrom": [[4.517, 4.554, 6.123], [3.075, 4.313, 6.816], [4.161, 9.939, 6.14], [5.918, 8.817, 11.818], [8.043, 7.101, 6.206], [4.272, 0.726, 10.164], [4.951, 3.144, 5.467], [3.866, 0.668, 8.621], [1.1, 3.578, 8.483], [8.564, 9.489, 8.572], [5.426, 1.963, 6.484], [7.916, 1.034, 10.226], [7.892, 3.323, 14.709], [9.339, 2.092, 8.211], [1.422, 2.11, 6.376], [8.844, 5.83, 5.609], [1.598, 0.598, 6.956], [5.111, 10.159, 12.353], [4.128, 0.829, 11.779], [6.628, 9.201, 10.374], [9.036, 8.365, 6.268], [2.565, 0.862, 12.175], [6.899, 2.22, 7.049], [9.042, 3.286, 13.53], [2.257, 0.732, 8.435], [5.847, 4.59, 10.557], [8.045, 9.921, 10.042], [7.51, 6.721, 7.703], [4.508, 1.939, 7.838], [8.569, 0.456, 6.314], [6.991, 7.697, 15.72], [8.841, 8.707, 12.616], [5.689, 4.797, 7.23], [4.277, 4.069, 10.759], [2.621, 10.382, 5.921], [6.006, 6.187, 8.002], [9.541, 4.578, 6.325], [8.461, 1.982, 6.83], [6.034, 4.636, 12.209], [5.902, 5.878, 9.589], [9.138, 9.412, 11.152], [9.264, 9.726, 7.104], [4.616, 3.745, 12.368], [5.368, 7.587, 15.593], [1.624, 3.633, 6.93], [9.56, 3.284, 10.371], [8.114, 2.555, 10.738], [5.227, 0.574, 5.669], [6.94, 3.471, 10.089], [0.638, 4.596, 6.066], [1.327, 6.066, 11.812], [5.017, 7.252, 7.281], [3.791, 0.687, 14.818], [3.046, 9.702, 14.601], [9.304, 4.631, 7.958], [4.519, 5.859, 5.132], [5.155, 7.275, 5.655], [0.322, 10.137, 7.149], [0.873, 6.359, 14.238], [3.711, 4.298, 13.557], [6.736, 7.377, 5.271], [1.375, 9.594, 18.154], [4.384, 8.617, 5.234], [4.37, 9.854, 7.78], [7.227, 8.691, 12.838], [9.467, 7.227, 12.625], [0.089, 6.044, 12.8], [8.979, 3.137, 5.808], [4.466, 6.477, 14.847], [10.008, 3.449, 8.843], [2.756, 8.752, 13.363], [9.658, 4.694, 13.006], [3.769, 2.022, 21.335], [2.148, 5.495, 18.716], [9.012, 0.612, 20.85], [3.771, 0.65, 22.809], [2.022, 3.14, 21.033], [8.996, 9.629, 17.974], [0.27, 2.026, 21.33], [7.205, 1.624, 19.187], [5.429, 1.107, 18.417], [8.964, 3.065, 17.771], [5.518, 0.612, 20.849], [3.767, 5.91, 22.78], [0.172, 6.604, 19.231], [1.907, 6.863, 17.286], [1.4, 0.088, 14.602], [2.024, 8.397, 21.021], [5.654, 5.836, 18.535], [3.959, 4.745, 18.196], [7.27, 3.471, 22.854], [0.315, 1.645, 19.198], [3.766, 3.468, 22.855], [0.273, 7.28, 21.301], [5.518, 4.618, 22.419], [9.018, 3.137, 21.038], [9.944, 4.33, 15.759], [3.776, 8.706, 22.839], [9.022, -0.644, 22.427], [0.416, 6.099, 16.069], [5.518, 3.138, 21.043], [0.272, 3.47, 22.848], [7.272, 7.277, 21.305], [2.223, 0.863, 18.734], [0.269, 5.91, 22.773], [5.515, 5.865, 20.827], [3.82, 2.045, 19.238], [9.298, 5.061, 19.024], [5.527, 8.395, 21.024], [2.022, 5.87, 20.823], [2.466, 9.049, 15.994], [4.907, 7.5, 17.179], [7.267, 0.652, 22.81], [0.274, 8.708, 22.839], [0.272, 0.651, 22.8], [9.02, 1.011, 18.548], [3.774, 7.278, 21.303], [7.267, 5.91, 22.782], [7.886, 4.22, 16.485], [4.856, 9.058, 15.011], [0.593, 4.145, 18.634], [10.008, 1.055, 16.653], [9.014, 5.867, 20.824], [7.276, 8.707, 22.844], [10.319, 2.272, 13.897], [2.072, 1.77, 17.027], [10.009, 8.024, 16.187], [2.021, 4.618, 22.412], [7.275, 4.656, 18.794], [7.267, 2.024, 21.336], [5.352, 2.197, 16.572], [8.164, 7.959, 17.302], [9.019, 4.618, 22.414], [3.637, 7.069, 19.263], [7.194, 7.32, 18.964], [5.525, -0.644, 22.428], [2.026, 0.614, 20.848], [0.479, 2.962, 16.907], [9.022, 8.395, 21.022], [2.025, -0.644, 22.425], [8.918, 5.971, 17.192], [0.438, 9.778, 16.364], [3.163, 8.412, 17.824], [3.955, -0.354, 18.444], [0.532, 0.618, 12.875], [5.778, 0.572, 15.215], [8.222, 2.504, 12.344], [6.074, 5.091, 16.591], [1.883, 4.524, 16.447], [4.954, 7.564, 11.822], [4.863, 2.143, 12.445], [4.062, 4.356, 15.851], [9.59, 9.709, 13.677], [6.356, -0.162, 17.042], [3.228, 6.721, 12.836]]}, "run_times": ["melt and quench of 2 cells with the learned potential PET-MAD, 64 runs (155 atoms): 2,011 to 4,575 s each on 4 vCPUs (AMD EPYC, Intel Xeon).", "r²SCAN relaxation, 128 runs (155 atoms): 317 to 1,698 s each on 16 vCPUs (AMD EPYC, Intel Xeon).", "HSE06 single point, 4 runs (155 atoms): 602 to 861 s each on 16 vCPUs (AMD EPYC)."]}